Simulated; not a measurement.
{"formula": "La2C2S", "space_group": "C2/c", "property": "orbital make-up of the electronic states", "method": {"name": "r²SCAN, with Löwdin's projections of the states", "program": "our DFT code", "known_error": "In our tests on 61 crystals, our DFT code and VASP agreed within 0.05 eV on a centre and 1 point on a share nine times in ten, but another choice of orbitals often changes a share by 10 to 60% of itself, and typically moves a centre by 0.1 eV, or by 0.3 for an early metal's d and 0.7 for a metal's p."}, "notes": ["Our DFT code projects the states on free atoms' orbitals, made orthogonal by Löwdin's method, and our own script averages over energy, so counts and shares are approximate.", "A shell's centre is the mean energy of the middle 80% of its filled states, over all its element's atoms, and its marks are the means around their 10% and 90% points. Its count includes its share of the bonds, so a formally empty shell has one too.", "Energies are from the Fermi level, and states are counted down to −12 eV, or −17 for La 5d, C 2p and S 3p. A shell may have gaps between its marks, so its centre is a mean and needn't be a level. Weight in a distant band can pull a mark far out, and the centre too.", "Densities of states are of both spins, and are converged to about 5%, except beside narrow peaks and in dips. Those at the Fermi level are averaged over about 0.1 eV, so beside a steep edge they take in its tail.", "The rest of the states lies in shells that aren't named, such as most elements' outer s, or in no orbital, as between the atoms. Most metals' empty p shells aren't projected on, so their neighbours' counts and shares take in part of that weight.", "The d shell of La is wide enough to take in part of the neighbours' states, so its weight in the filled states and at the Fermi level can be too high.", "The f shell of La is empty in the free atom, so its count is mixed in from other states, and its weight in the filled states and at the Fermi level depends much on the projection."], "values": {"filled_shells": {"La 5d": {"electrons_per_atom": 1.8, "centre_eV": null, "lower_mark_eV": null, "upper_mark_eV": -0.3}, "La 4f": {"electrons_per_atom": 0.2, "centre_eV": -2.4, "lower_mark_eV": -5.1, "upper_mark_eV": -0.2}, "C 2p": {"electrons_per_atom": 3.0, "centre_eV": null, "lower_mark_eV": null, "upper_mark_eV": -1.9}, "S 3p": {"electrons_per_atom": 4.7, "centre_eV": -3.78, "lower_mark_eV": -4.7, "upper_mark_eV": -3.0}}, "states_at_the_fermi_level_per_eV_per_atom": 0.3, "mean_states_per_eV_per_atom_in_ranges_from_the_fermi_level": {"−1.5 to 0 eV": 0.27, "−0.3 to 0 eV": 0.41, "0 to 0.3 eV": 0.28, "0 to 1.5 eV": 0.38}, "shares_at_the_fermi_level_percent": {"La 5d": 50, "C 2p": 31, "La 4f": 13, "S 3p": 4, "the rest": 3}, "states_at_the_fermi_level_per_eV_per_atom_of_its_element": {"La 5d": 0.37, "La 4f": 0.095, "C 2p": 0.23, "S 3p": 0.058}}, "structure": {"cell": {"a": 14.618, "b": 4.129, "c": 7.118, "beta": 104.35}, "sites": [["La", "8f", 0.1318, 0.2199, 0.1509], ["C", "8f", 0.2205, 0.3381, 0.5337], ["S", "4e", 0, 0.7209, 0.25]], "relaxed_in": "r²SCAN", "starting_structure": "a calculated one from the Alexandria database"}, "ground_state": {"method": "r²SCAN", "program": "our DFT code", "energy_above_hull_meV_per_atom": 35, "magnetic_order": "none"}, "notes_on_the_results": {"notes": ["Part of La 5d lies far down, among the s bands, which pull its lower mark down to −9.2 eV, and can pull its centre too, which comes out at −3.32 eV, so neither is given as a value.", "Part of C 2p lies far down, among the s bands, which pull its lower mark down to −9.3 eV, and can pull its centre too, which comes out at −4.24 eV, so neither is given as a value.", "Within 1.5 eV of the Fermi level the density of states, per eV and atom and averaged over about 0.1 eV, is highest (0.76) at the upper end of that range. Within 1.5 eV of the Fermi level it is lowest (0.014) at the lower end of that range.", "The remaining notes are on the crystal's structure and ground state.", "The crystal lies 35 meV per atom above another structure of this formula, one from our own calculations in space group C2/m."]}, "run_times": {"this_property": ["Our DFT code, r²SCAN single point with density of states (10 atoms, 405 k-points, 2,890-point k-mesh for the density of states): 54 s on 16 vCPUs (AMD EPYC)."]}}